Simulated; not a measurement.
{"formula": "C6H9N3O2", "space_group": "P2_12_12_1", "property": "orbital make-up of the electronic states", "method": {"name": "r²SCAN+rVV10, with Löwdin's projections of the states", "program": "our DFT code", "known_error": "In our tests on 61 crystals, our DFT code and VASP agreed within 0.05 eV on a centre and 1 point on a share nine times in ten, but another choice of orbitals often changes a share by 10 to 60% of itself, and typically moves a centre by 0.1 eV, or by 0.3 for an early metal's d and 0.7 for a metal's p."}, "notes": ["Our DFT code projects the states on free atoms' orbitals, made orthogonal by Löwdin's method, and our own script averages over energy, so counts and shares are approximate.", "A shell's centre is the mean energy of the middle 80% of its filled states, over all its element's atoms, and its marks are the means around their 10% and 90% points. Its count includes its share of the bonds, so a formally empty shell has one too.", "Energies are from the valence-band top, and states are counted down to −12 eV. A shell may have gaps between its marks, so its centre is a mean and needn't be a level. Weight in a distant band can pull a mark far out, and the centre too.", "The shares of the highest filled and the lowest empty state are means over any states that are degenerate with them. Those within 0.3 eV can differ, since a flatter band nearby can outweigh that state.", "The rest of the states lies in shells that aren't named, such as most elements' outer s, or in no orbital, as between the atoms.", "The remaining notes are on the crystal's structure and ground state.", "In a crystal of molecules, the gap in r²SCAN+rVV10 was typically 35 to 45% narrower than by G₀W₀ in our tests."], "caution": "Some of these results are doubtful; see the notes after them.", "values": {"filled_shells": {"C 2p": {"electrons_per_atom": 2.6, "centre_eV": -5.35, "lower_mark_eV": -9.6, "upper_mark_eV": -0.8}, "H 1s": {"electrons_per_atom": 0.6, "centre_eV": -6.67, "lower_mark_eV": -10.2, "upper_mark_eV": -3.6}, "O 2p": {"electrons_per_atom": 4.7, "centre_eV": -3.08, "lower_mark_eV": -7.2, "upper_mark_eV": -0.9}, "N 2p": {"electrons_per_atom": 3.8, "centre_eV": -5.72, "lower_mark_eV": -9.8, "upper_mark_eV": -1.6}}, "shares_within_0.3_eV_of_the_valence_band_top_percent": {"C 2p": 89, "N 2p": 6, "H 1s": 2, "O 2p": 2, "the rest": 1}, "shares_within_0.3_eV_of_the_conduction_band_bottom_percent": {"C 2p": 52, "N 2p": 20, "O 2p": 13, "H 1s": 5, "the rest": 11}, "shares_of_the_highest_filled_state_percent": {"C 2p": 90, "N 2p": 6, "H 1s": 2, "O 2p": 2, "the rest": 1}, "shares_of_the_lowest_empty_state_percent": {"C 2p": 46, "N 2p": 25, "H 1s": 8, "O 2p": 7, "the rest": 14}}, "structure": {"cell": {"a": 5.092, "b": 7.037, "c": 18.718}, "sites": [["C", "4a", 0.0689, 0.0773, 0.4826], ["C", "4a", 0.0694, 0.4582, 0.2451], ["C", "4a", 0.1691, 0.4053, 0.3198], ["C", "4a", 0.1957, 0.4615, 0.9388], ["C", "4a", 0.2003, 0.5797, 0.5046], ["C", "4a", 0.2027, 0.584, 0.366], ["H", "4a", 0.0157, 0.1946, 0.6363], ["H", "4a", 0.0118, 0.6535, 0.3701], ["H", "4a", 0.028, 0.3095, 0.345], ["H", "4a", 0.0249, 0.6551, 0.52], ["H", "4a", 0.0507, 0.1306, 0.721], ["H", "4a", 0.112, 0.8351, 0.7977], ["H", "4a", 0.1512, 0.4889, 0.109], ["H", "4a", 0.1642, 0.3174, 0.8386], ["H", "4a", 0.2317, 0.1485, 0.4572], ["O", "4a", 0.1737, 0.9844, 0.2611], ["O", "4a", 0.2385, 0.4772, 0.197], ["N", "4a", 0.037, 0.0601, 0.5524], ["N", "4a", 0.0771, 0.6975, 0.8142], ["N", "4a", 0.1284, 0.494, 0.0538]], "relaxed_in": "r²SCAN+rVV10", "starting_structure": "a measured one from the Crystallography Open Database"}, "ground_state": {"method": "r²SCAN+rVV10", "program": "our DFT code", "energy_above_hull_meV_per_atom": 140, "magnetic_order": "none"}, "notes_on_the_results": {"notes": ["What a shell has below the lowest energy that is counted, as in the 2s bands of N, O and F, is left out, so its count can be short. That limit may run through a band here, so the marks and centres of H 1s may depend on it."]}, "run_times": {"this_property": ["Our DFT code, r²SCAN+rVV10 single point with density of states (80 atoms, 60 k-points, 264-point k-mesh for the density of states): 8.3 min on 16 vCPUs (Intel Xeon)."]}}